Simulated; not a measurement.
{"formula": "Sc3Se3S", "space_group": "I4_132", "property": "Bader charges", "method": {"name": "r²SCAN, with Bader's analysis of the density", "program": "our DFT code", "known_error": "In our tests on over 100 crystals, our DFT code's and VASP's mean charges of an element differed by 0.01 e in the median, and by about 0.3 e at most, in perchlorates, where our DFT code's match a calculation with all the electrons."}, "notes": ["A Bader charge is not an oxidation state: in a salt it's usually smaller, and in an alloy it also counts how the atoms share the space.", "Our own script averages the atoms' charges, and gives any maximum of the density on a bond between two like atoms of a non-metal or metalloid to those atoms.", "Electrons between the atoms, as in an electride, count as an atom's unless the density has a maximum there."], "values": {"mean_charges_e": {"Sc": 1.74, "Se": -1.23, "S": -1.52}, "mean_basin_volumes_Å3": {"Sc": 10.8, "Se": 31.9, "S": 26.2}}, "structure": {"cell": {"a": 10.724}, "sites": [["Sc", "24g", 0.125, 0.1259, 0.3759], ["Se", "24h", 0.125, 0.3744, 0.8756], ["S", "8a", 0.125, 0.125, 0.125]], "relaxed_in": "r²SCAN", "starting_structure": "a calculated one from the Alexandria database"}, "ground_state": {"method": "r²SCAN", "program": "our DFT code", "energy_above_hull_meV_per_atom": 28, "magnetic_order": "none"}, "notes_on_the_results": {"notes": ["The remaining notes are on the crystal's structure and ground state.", "The ground state's Fermi level lies about 0.9 eV above a gap of about 0.8 eV, with 4 electrons between them for every 28 atoms."]}, "run_times": {"this_property": ["Our DFT code, r²SCAN single point with Bader charges (28 atoms, 6×6×6 k-mesh): 30 s on 16 vCPUs (AMD EPYC)."]}}